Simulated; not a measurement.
{"formula": "PdH", "space_group": "Fm-3m", "property": "relaxed structure and ground state", "method": {"name": "optB88-vdW", "program": "VASP 6.6.1", "in_general": "The crystal is relaxed with density functional theory in VASP, a plane-wave PAW code, using optB88-vdW, a nonlocal van der Waals functional, with spin. DFT starts from a learned potential's guess (PET-MAD or PET-OMat) where that lies near the starting structure, and from the starting structure too where the guess goes far. A few collinear magnetic orders are tried wherever a moment survives, and the relaxation keeps the starting symmetry unless such an order lowers it. All this is at 0 K, for perfectly ordered crystals, without zero-point energy, spin–orbit coupling or a Hubbard U. VASP gives the energies, forces and stresses, and our own optimiser moves the atoms and the cell, with the stress corrected for the finite cutoff."}, "values": {"volume_Å3_per_atom": 8.85, "density_g_per_cm3": 10.08, "formation_energy_eV_per_atom": -0.008, "band_gap_eV": 0.0, "magnetic_order": "none"}, "structure": {"cell": {"a": 4.137}, "sites": [["Pd", "4a", 0, 0, 0], ["H", "4b", 0.5, 0.5, 0.5]], "relaxed_in": "optB88-vdW", "starting_structure": "a measured one from the Crystallography Open Database", "before_relaxation": {"space_group": "Fm-3m", "cell": {"a": 4.085}, "sites": [["Pd", "4a", 0, 0, 0], ["H", "4b", 0.5, 0.5, 0.5]]}}, "measured": ["Measured at an unlisted temperature: a = 4.085 Å (Schirber and Morosin, Physical Review B 12, 117, 1975; COD 1539199). The relaxed volume is 3.9% larger."], "notes_on_the_results": {"notes": ["Relaxed PdH: space group Fm-3m, 2 atoms in the primitive cell, 8.85 Å³ per atom, 10.08 g/cm³", "Neighbours: Pd has 6 H at 2.07 Å and 12 Pd at 2.93 Å [PdH₆ octahedron]. H has 6 Pd at 2.07 Å.", "Formation energy: −0.008 eV per atom, from fcc Pd (space group Fm-3m, ferromagnetic in optB88-vdW, unlike the real metal) and H₂ molecules.", "Magnetism: no moments. No lower state came from starting with parallel spins.", "Band gap (optB88-vdW): none, so it is a metal. The density of states at the Fermi level, averaged over about 0.1 eV, is 0.25 per eV per atom."]}, "run_times": {"this_calculation": ["VASP, optB88-vdW single point, 3 runs (2 atoms, light settings): from 12 s (13×13×13 k-mesh) to 18 s (13×13×13 k-mesh, spin-polarised) on 16 vCPUs (AMD EPYC), summing to 44 s.", "The learned potential PET-OMat, finite-difference Hessian to precondition DFT's relaxation, 2 runs (2 atoms): 9 s each on 4 vCPUs (Intel Xeon).", "VASP, optB88-vdW relaxation, 2 runs (2 atoms, 3 steps): 40 s (18×18×18 k-mesh) and 44 s (14×14×14 k-mesh) on 16 vCPUs (AMD EPYC).", "VASP, optB88-vdW single point with band energies (2 atoms, 13×13×13 k-mesh, bands at 199 k-points): 24 s on 16 vCPUs (Intel Xeon).", "Together these used 42 vCPU-minutes."]}}